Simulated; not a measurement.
{"formula": "HgCdS2", "space_group": "Pmn2_1", "property": "point defect", "of": {"defect": "Li on Hg's site"}, "method": {"name": "DD-RSH-CAM supercell at one k-point, with the atoms held where r²SCAN+rVV10 left them after a search in PBEsol, and corrected for its size", "program": "VASP 6.6.1, with our DFT code for the band gap and the permittivities, and pydefect 0.10.1 for the correction", "known_error": "Four deep acceptors' levels were 0.4 to 1.2 eV deeper than measured."}, "notes": ["Charges from +1 to −1 were calculated, in a supercell of 48 atoms whose images lie 9.9 Å apart. There, at one mean-value k-point, away from Γ, VASP relaxed eight defect structures with PBEsol, and then, with r²SCAN+rVV10, the best at each charge that the defect held. A relaxation stops, often at its first step in the second functional, once it is predicted to gain under 4 meV more in the first or 8 meV in the second, and that gain is counted. One that runs out of steps may have up to 50 meV left. The size correction (after Kumagai and Oba) uses a static permittivity of 12.4 to 14.1 by axis.", "The remaining notes are on the crystal's structure and ground state.", "Without spin–orbit coupling, a narrow gap in r²SCAN+rVV10 of a compound of Sb, Te, Hg or Tl can be too wide as well as too narrow."], "caution": "Some of these results are doubtful; see the notes after them.", "values": {"host_band_gap_eV": 1.6, "stable_charges": [1, -1], "transition_levels": [{"charges": "+1/-1", "above_valence_band_eV": 0.59, "below_conduction_band_eV": 1.01}]}, "structure": {"cell": {"a": 4.162, "b": 7.18, "c": 6.78}, "sites": [["Hg", "2a", 0, 0.0849, 0], ["Cd", "2a", 0, 0.4174, 0.4981], ["S", "2a", 0, 0.0846, 0.6222], ["S", "2a", 0, 0.4207, 0.1242]], "relaxed_in": "r²SCAN+rVV10", "starting_structure": "a calculated one from the Alexandria database"}, "ground_state": {"method": "r²SCAN+rVV10", "program": "our DFT code", "energy_above_hull_meV_per_atom": 25, "magnetic_order": "none"}, "notes_on_the_results": {"notes": ["VASP then ran DD-RSH-CAM on two of the defect's structures and on the perfect cell, with the atoms held. Those are the states that were stable in r²SCAN or might become so, and the hybrid hasn't tested any other charge. The valence-band top is the perfect cell's highest level, moved by r²SCAN's step from its k-point to the true top, and the gap of 1.6 eV is DD-RSH-CAM's by our DFT code. These values leave out spin–orbit coupling, which narrows the ground state's gap by 0.02 eV. DD-RSH-CAM's share of exact exchange falls from 100% at short range to 14% at long range, which is the inverse of the crystal's electronic permittivity, and is half way between at 0.4 Å.", "As the Fermi level rises through the gap, the defect's charge goes from +1 to −1. (+1/−1) lies 0.59 eV above the valence-band top and 1.01 eV below the conduction-band bottom. It takes more than one electron at once (negative U), and there the charge 0 lies 0.55 eV higher by a hydrogen-like estimate.", "Counting from the valence-band top, the study from r²SCAN+rVV10's energies, in HSE06's gap of 1.2 eV, has (+1/−1) at 0.21 eV. That puts (+1/−1) 1.03 eV below HSE06's conduction-band bottom.", "At a charge of −1, it has 4 S at 2.42 to 2.45 Å, where Hg had 4 S at 2.55 Å. At a charge of +1, it has 4 S at 2.31 to 2.40 Å, where Hg had 4 S at 2.55 Å, and lies 0.4 Å off the site, and 2 S atoms have moved 1.1 Å off their sites.", "Places off the site weren't searched at a charge of −1, and so small an ion may lie lower at one. This Li has no valence electron left to give once the defect's charge is −1, so at +1 the further holes are on the host's atoms, some of which may have formed a new bond. Only the nearest neighbours are listed, so longer bonds may be left out."]}, "run_times": {"this_property": ["Our DFT code, r²SCAN DFPT permittivity and Born charges with their ground state (8 atoms, 180 k-points, further k-points of its own for the field's response): 51 s on 16 vCPUs (AMD EPYC).", "Our DFT code, RPA@r²SCAN dielectric matrix at one q-point with its ground state (8 atoms, 2 k-points, 845 empty bands, 150 eV screening cutoff): 12 s on 16 vCPUs (AMD EPYC).", "Our DFT code, DD-RSH-CAM single point (8 atoms, 108 k-points): 2.1 min on 16 vCPUs (AMD EPYC).", "Our DFT code, r²SCAN single point, 2 runs (8 atoms): 9 s (54 k-points) and 19 s (180 k-points) on 4 vCPUs (AMD EPYC).", "Our DFT code, r²SCAN single point with band energies (8 atoms, 128 k-points, bands at 142 k-points): 17 s on 16 vCPUs (AMD EPYC).", "Our DFT code, r²SCAN single point with band energies, 2 runs (8 atoms, bands at 4 k-points): 15 s (108 k-points) and 17 s (128 k-points) on 4 vCPUs (AMD EPYC).", "Our DFT code, HSE06 single point (8 atoms, 108 k-points): 58 s on 16 vCPUs (AMD EPYC).", "Our DFT code, r²SCAN DFPT Γ-point phonons, permittivity and Born charges with their ground state (8 atoms, 180 k-points, further k-points of its own for the field's response): 65 s on 16 vCPUs (AMD EPYC).", "pydefect, finite-size charge corrections, 9 runs: 1 to 2 s each on 4 vCPUs (AMD EPYC), summing to 17 s.", "Its runs, timed or not, include those on the perfect crystal, and the semilocal search for the defect's structures."]}}